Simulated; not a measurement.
{"formula": "Sc2Ir12B7", "space_group": "P-6", "property": "relaxed structure and formation energy", "method": {"name": "r²SCAN", "program": "our DFT code", "known_error": "On alloys and other crystals with few anions or none in our tests, it missed measured formation enthalpies by 0.05 eV per atom and volumes by 1.5% on average. Its competing phases and elements may have used any of our builds. Put on one zero, their energies agreed within 0.13 meV per atom in nine of ten, but about one magnetic run in fifty ended in another state."}, "notes": ["A learned potential took the relaxation's first steps, and DFT finished it. No distortion of lower symmetry was looked for, except any that an order of spins or orbitals brings, so the crystal may be unstable against one.", "The values with spin–orbit coupling rest on a further run, with no atom moved. All the others leave it out. In our tests on six compounds, our DFT code and VASP differed by 0.01 eV per atom on average in the coupling's effect on the formation energy.", "The hull is built from a list of measured and predicted phases of these elements, in the same method. Most of those were relaxed by a learned potential and then loosely by DFT, which in a few left the potential's cell as it was.", "In our tests the cohesive energies of 22 transition metals missed by 0.4 eV per atom on average, and a compound carries its elements' errors in proportion.", "The states at the Fermi level are averaged over about 0.1 eV.", "A label such as Sc1 counts that element's sites, in the structure's order.", "The formation energy is relative to hcp Sc (ferromagnetic in r²SCAN, unlike the real metal; the moments lower that metal by about 40 meV per Sc atom), fcc Ir and α-rhombohedral B.", "Our list of phases has no other structure of this formula, so none was compared."], "values": {"formation_energy_eV_per_atom": -0.449, "energy_above_hull_meV_per_atom": 72, "cohesive_energy_eV_per_atom": 6.97, "band_gap_eV": 0.0, "states_at_fermi_level_per_eV_per_atom": 0.37, "unenhanced_sommerfeld_coefficient_mJ_per_K2_per_mol_of_atoms": 0.86, "density_g_per_cm3": 15.8, "volume_Å3_per_atom": 12.38, "magnetic_order": "none", "formation_energy_with_spin_orbit_eV_per_atom": -0.436, "band_gap_with_spin_orbit_eV": 0.0, "states_at_fermi_level_with_spin_orbit_per_eV_per_atom": 0.36, "dimensions_of_bonding": 3, "is_polar": false, "nearest_neighbours_Å": {"Ir–B": 2.06, "Sc–B": 2.76}, "neighbours": {"Sc1": "6 B at 2.86 Å and 12 Ir (6 at 2.94, 3 at 3.03 and 3 at 3.27 Å) [ScB₆ trigonal prism]", "Sc2": "6 B at 2.76 Å and 9 Ir (6 at 2.91 and 3 at 3.02 Å) [ScB₆ trigonal prism]", "Ir1": "4 B (1 at 2.06, 1 at 2.09 and 2 at 2.54 Å, the nearest two 110° apart), 5 Ir (1 at 2.64, 2 at 2.71 and 2 at 2.72 Å) and 3 Sc (2 at 2.91 and 1 at 3.27 Å) [IrB₄ tetrahedron, uneven bonds, angles 100 to 117°]", "Ir2": "4 B (1 at 2.09, 1 at 2.13 and 2 at 2.40 Å, the nearest two 109° apart), 7 Ir at 2.64 to 2.74 Å and 1 Sc at 3.03 Å [IrB₄ tetrahedron, uneven bonds]", "Ir3": "4 B (1 at 2.12, 1 at 2.20 and 2 at 2.39 Å), 5 Ir (2 at 2.67, 2 at 2.71 and 1 at 2.87 Å) and 3 Sc (2 at 2.94 and 1 at 3.02 Å) [IrB₄ tetrahedron, uneven bonds, angles 107 to 115°]", "Ir4": "5 B (1 at 2.14, 2 at 2.54 and 2 at 2.82 Å) and 9 Ir at 2.70 to 2.87 Å [1 more B at 3.29 Å]", "B1": "9 Ir (3 at 2.09 and 6 at 2.54 Å)", "B2": "5 Ir (3 at 2.06 to 2.13 and 2 at 2.39 Å) and 2 Sc at 2.76 Å", "B3": "7 Ir at 2.12 to 2.54 Å and 2 Sc at 2.86 Å"}, "shortest_distances_of_other_pairs_Å": {"Sc–Sc": 3.89}, "lowest_mixture_of_other_formulas": [{"formula": "Ir4B3", "space_group": "Fmm2", "share_of_atoms": 0.545, "formation_energy_eV_per_atom": -0.26, "structure_is_from": "our own calculations"}, {"formula": "Sc2Ir5B3", "space_group": "P4/mbm", "share_of_atoms": 0.26, "formation_energy_eV_per_atom": -0.839, "structure_is_from": "our own calculations"}, {"formula": "Sc2Ir6B", "space_group": "Fm-3m", "share_of_atoms": 0.195, "formation_energy_eV_per_atom": -0.825, "structure_is_from": "OQMD"}], "energy_above_that_mixture_meV_per_atom": 72}, "structure": {"cell": {"a": 8.786, "c": 3.888}, "sites": [["Sc", "1a", 0, 0, 0], ["Sc", "1d", "1/3", "2/3", 0.5], ["Ir", "3j", 0.096, 0.4108, 0], ["Ir", "3j", 0.3961, 0.237, 0], ["Ir", "3k", 0.0673, 0.7894, 0.5], ["Ir", "3k", 0.5325, 0.1207, 0.5], ["B", "1e", "2/3", "1/3", 0], ["B", "3j", 0.1039, 0.6524, 0], ["B", "3k", 0.2633, 0.0586, 0.5]], "relaxed_in": "r²SCAN", "before_relaxation": {"source": "a calculated one from the Alexandria database", "space_group": "P-6", "cell": {"a": 8.852, "c": 3.908}, "sites": [["Sc", "1a", 0, 0, 0], ["Sc", "1d", "1/3", "2/3", 0.5], ["Ir", "3j", 0.0967, 0.4119, 0], ["Ir", "3j", 0.3952, 0.2354, 0], ["Ir", "3k", 0.0679, 0.7903, 0.5], ["Ir", "3k", 0.5331, 0.1205, 0.5], ["B", "1e", "2/3", "1/3", 0], ["B", "3j", 0.1024, 0.6526, 0], ["B", "3k", 0.2645, 0.0595, 0.5]]}}, "notes_on_the_results": {"notes": ["The relaxed crystal is itself among the listed phases, one from Alexandria.", "No lower state came from starting with parallel or opposed spins."]}, "run_times": {"relaxation_and_ground_state": ["The learned potential PET-MAD, first guess at the structure, which DFT may not use (21 atoms): 23 s on 4 vCPUs (AMD EPYC).", "Our DFT code, r²SCAN single point, 3 runs (21 atoms): from 8 s (144 k-points, light settings) to 15 s (54 k-points, spin-polarised) on 4 vCPUs (AMD EPYC), summing to 35 s.", "Our DFT code, r²SCAN single point, 9 runs: from 18 s (21 atoms, 144 k-points, spin-polarised, light settings) to 86 s (42 atoms, 72 k-points, spin-polarised, light settings) on 16 vCPUs, summing to 5.8 min.", "Our DFT code, r²SCAN relaxation (21 atoms, 250 k-points, 6 steps): 15 s on 16 vCPUs (AMD EPYC).", "Our DFT code, r²SCAN single point with band energies (21 atoms, 250 k-points, bands at 132 k-points): 98 s on 16 vCPUs (Intel Xeon).", "Our DFT code, r²SCAN single point with density of states (21 atoms, 128 k-points, 1,024-point k-mesh for the density of states): 12 s on 16 vCPUs (AMD EPYC).", "Our DFT code, r²SCAN+SOC single point with density of states (21 atoms, 128 k-points, 1,024-point k-mesh for the density of states): 93 s on 16 vCPUs (Intel Xeon).", "Together these used 2.6 vCPU-hours."]}}